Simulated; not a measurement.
{"formula": "ZrPd4Zn3", "space_group": "R-3m", "property": "electric field gradients and quadrupole couplings", "method": {"name": "r²SCAN", "program": "our DFT code", "known_error": "In our tests on 74 crystals, 83 quadrupole couplings of various elements lay typically 10% from the measured ones, and within 25% four times in five, though small ones can be far off."}, "notes": ["The gradients are for atoms at rest. Vzz is the tensor's principal value of largest size. A coupling is the size of eQVzz/h, for the isotope's tabulated quadrupole moment Q (Stone, IAEA, INDC(NDS)-0833, 2021). A site's number counts its element's sites in the structure's order."], "caution": "Some of these results are doubtful; see the notes after them.", "values": {"sites": {"Zr": {"Vzz_1e21_V_per_m2": 0.15, "asymmetry": 0.0, "isotope": "91Zr", "quadrupole_coupling_size_MHz": 0.63, "highest_NQR_line_MHz": 0.189}, "Pd1": {"Vzz_1e21_V_per_m2": 7.3, "asymmetry": 0.0, "isotope": "105Pd", "quadrupole_coupling_size_MHz": 117, "highest_NQR_line_MHz": 35.0}, "Pd2": {"Vzz_1e21_V_per_m2": -2.67, "asymmetry": 0.0, "isotope": "105Pd", "quadrupole_coupling_size_MHz": 42.6, "highest_NQR_line_MHz": 12.8}, "Zn1": {"Vzz_1e21_V_per_m2": -1.65, "asymmetry": 0.0, "Vzz_axis": "along c (towards a neighbouring Pd)", "isotope": "67Zn", "quadrupole_coupling_size_MHz": 4.86, "highest_NQR_line_MHz": 1.46}, "Zn2": {"Vzz_1e21_V_per_m2": 1.01, "asymmetry": 0.0, "Vzz_axis": "along c (towards a neighbouring Pd)", "isotope": "67Zn", "quadrupole_coupling_size_MHz": 2.97, "highest_NQR_line_MHz": 0.892}}}, "structure": {"cell": {"a": 4.421, "c": 21.446}, "sites": [["Zr", "3a", 0, 0, 0], ["Pd", "6c", 0, 0, 0.1274], ["Pd", "6c", 0, 0, 0.382], ["Zn", "3b", 0, 0, 0.5], ["Zn", "6c", 0, 0, 0.2508]], "relaxed_in": "r²SCAN", "starting_structure": "a calculated one from the Alexandria database"}, "ground_state": {"method": "r²SCAN", "program": "our DFT code", "energy_above_hull_meV_per_atom": 39, "magnetic_order": "none"}, "notes_on_the_results": {"notes": ["The gradient at Pd1 and Pd2 is what is left of large parts that cancel. In our repeats of gradients over 0.3 × 10²¹ V/m² that passed our other checks, our DFT code's and VASP's sizes differed by over a quarter at 3 of 36 sites of Pd and 12 of 55 of Pt.", "At Zr, Pd1 and Pd2, a coarser mesh of k-points may change the gradient by up to a quarter, or by 0.04 × 10²¹ V/m² where it is small."]}, "run_times": {"this_property": ["Our DFT code, r²SCAN single point with electric field gradients, 2 runs (8 atoms): 12 s (1,728 k-points) and 19 s (4,000 k-points) on 16 vCPUs (AMD EPYC)."]}}